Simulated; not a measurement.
{"formula": "CsCr2ZrO8", "space_group": "P-3m1", "property": "magnetic ground state among collinear orders", "method": {"name": "r²SCAN+U (U = 1 eV on Cr)", "program": "dft", "known_error": "On oxides and halides with a U in our tests, it told rightly whether a magnet has a net moment or is an antiferromagnet in 158 of 184, missed measured ordered moments by 0.3 μB on average, and gave an order to 10 of 11 that really have none. Its competing phases and elements may have used any of our builds. Put on one zero, their energies agreed within 0.13 meV per atom in nine of ten, but about one magnetic run in fifty ended in another state."}, "notes": ["The moments are spins alone, and a site's is that within a sphere whose radius is about 0.4 of its atom's shortest bond.", "A label such as O1 counts that element's sites, in the structure's order.", "The polarisation is averaged over about 0.1 eV."], "caution": "Some of these results are doubtful; see the notes after them.", "values": {"magnetic_order": "ferromagnetic", "kind_of_order_is_decided_in_this_method": false, "net_moment_μB_per_formula_unit": 1.0, "magnetisation_T": 0.052, "site_moments_μB": {"Cr": 0.43, "Zr": 0.05, "O1": -0.03}, "spin_polarisation_at_fermi_level_percent": 100, "whole_band_gap_of_the_insulating_spin_eV": 3.09, "list_of_orders": [{"order": "parallel spins", "energy_meV_per_magnetic_atom": 0}, {"order": "spins opposed in none of the Cr–Cr pairs at 4.85 Å and all at 5.62 Å", "energy_meV_per_magnetic_atom": 0.8}, {"order": "spins opposed in 1/6 of the Cr–Cr pairs at 4.85 Å and 1/3 at 5.62 Å", "energy_meV_per_magnetic_atom": 14.6}, {"order": "spins opposed in 1/3 of the Cr–Cr pairs at 4.85 Å and 1/3 at 5.62 Å", "energy_meV_per_magnetic_atom": 25}, {"order": "spins opposed in all of the Cr–Cr pairs at 4.85 Å and none at 5.62 Å", "energy_meV_per_magnetic_atom": 50}]}, "structure": {"cell": {"a": 5.641, "c": 8.17}, "sites": [["Cs", "1a", 0, 0, 0], ["Cr", "2d", "1/3", "2/3", 0.2801], ["Zr", "1b", 0, 0, 0.5], ["O", "2d", "1/3", "2/3", 0.0842], ["O", "6i", 0.1712, 0.8288, 0.3492]], "relaxed_in": "r²SCAN+U (U = 1 eV on Cr)", "starting_structure": "a calculated one from the Alexandria database"}, "ground_state": {"method": "r²SCAN+U", "program": "dft", "energy_above_hull_meV_per_atom": 62}, "notes_on_the_results": {"notes": ["By their coarse meshes of k-points, the list's energies can be several meV off.", "The crystal's relaxation began in space group C2/m with 12 atoms in the primitive cell, and ended within 0.03 Å of the higher symmetry of space group P-3m1.", "The magnetic order is undecided, since the lowest states are too close to rank with confidence. The values are for one of them.", "This is the lowest state found from 17 collinear starts. The list's distances and energies, per Cr, are from rougher runs with fewer k-points, on the structure relaxed from parallel spins. The list leaves out further states, from +33 up.", "The electrons with a U may settle in several states, and this is the lowest that a search found in this cell.", "The ground state's Fermi level lies about 0.5 eV above a gap of about 2.0 eV, with 1 electron between them for every 12 atoms. It is a half-metal, with its gap in the minority spin.", "The crystal comes out as a metal with its U, which suits insulators: a U favours moments, and an order of charges or orbitals that would open a gap can be missed."]}}